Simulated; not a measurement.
{"formula": "VAlAsO", "space_group": "P4/nmm", "property": "magnetic moments under pressure", "method": {"name": "r²SCAN, from cells of slightly less and more volume with the shape and atoms relaxed, at 0 K", "program": "dft", "known_error": "In our tests of r²SCAN on three strongly magnetic metals, the net moment's fall with pressure was within 12% of the measured one in two of them, but three times too small in YFe₂, and in 29 crystals whose d ln m/d ln V was 1 or more, another meta-GGA found no magnetic order in half, and typically differed by a factor of two in the rest."}, "notes": ["The remaining notes are on the crystal's structure and ground state.", "r²SCAN can give a metal moments that are too large, or that the real one lacks, and can choose the wrong order."], "caution": "Some of these results are doubtful; see the notes after them.", "values": {"log_moment_slope_with_log_volume": 2.87, "hydrostatic_bulk_modulus_GPa": 106}, "structure": {"origin_choice": 2, "cell": {"a": 3.565, "c": 8.549}, "sites": [["V", "2a", 0.75, 0.25, 0], ["Al", "2c", 0.25, 0.25, 0.4089], ["As", "2c", 0.25, 0.25, 0.7952], ["O", "2b", 0.75, 0.25, 0.5]], "relaxed_in": "r²SCAN", "starting_structure": "a calculated one from the Open Quantum Materials Database"}, "ground_state": {"method": "r²SCAN", "program": "dft", "energy_above_hull_meV_per_atom": 578, "magnetic_order": "antiferromagnetic"}, "notes_on_the_results": {"notes": ["With 2% less and more volume (steps of 0.02 in ln V), and the shape and atoms relaxed, in the same magnetic order, the pressure changes by +2.23 and −2.02 GPa, which is a bulk modulus of 106 GPa. Each 1% of volume changes a by 0.25% and c by 0.50%.", "The integral of the spin density's size, which is 0.25 μB per atom, changes by −5.78% when squeezed and by +5.70% when stretched, so d ln m/d ln V is 2.87.", "Its elastic constants didn't settle whether the structure is mechanically stable, and these results are for it with its symmetry kept."]}, "run_times": {"this_property": ["r²SCAN relaxation in a fixed cell, 5 runs (8 atoms, 784 k-points, spin-polarised): from 11 s (1 step) to 27 s (3 steps) on 16 vCPUs (AMD EPYC), summing to 1.7 min."]}}